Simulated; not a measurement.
{"formula": "TeO3", "space_group": "R-3c", "property": "point defect", "of": {"defect": "F on O's site"}, "method": {"name": "HSE06 supercell at one k-point, with the atoms held where r²SCAN left them after a search in PBEsol, and corrected for its size", "program": "VASP 6.6.1, with our DFT code for the band gap and the permittivities, and pydefect 0.10.1 for the correction", "known_error": "Twenty donors' levels were 0.13 eV from measured ones on average, but the eight deeper than 0.1 eV were 0.3 off and the worst 1.2."}, "notes": ["Charges from +1 to −1 were calculated, in a supercell of 64 atoms whose images lie 9.9 Å apart. There, at one mean-value k-point, away from Γ, VASP relaxed seven defect structures with PBEsol, and then, with r²SCAN, the best at each charge that the defect held. A relaxation stops, often at its first step in the second functional, once it is predicted to gain under 4 meV more in the first or 8 meV in the second, and that gain is counted. One that runs out of steps may have up to 50 meV left. The size correction (after Kumagai and Oba) uses a static permittivity of 11.6 to 14.7 by axis.", "A DX centre isn't ruled out, since the search has missed that deep state of charge −1 in other such donors. Only the nearest neighbours are listed, so longer bonds may be left out.", "The remaining notes are on the crystal's structure and ground state.", "The gap in r²SCAN is typically 20 to 30% too narrow, by our tests."], "caution": "Some of these results are doubtful; see the notes after them.", "structure": {"cell": {"a": 4.945, "c": 13.079}, "sites": [["Te", "6b", 0, 0, 0], ["O", "18e", 0.3644, 0, 0.25]], "relaxed_in": "r²SCAN", "starting_structure": "a measured one from the Crystallography Open Database"}, "values": {"host_band_gap_eV": 2.93, "stable_charges": [1, 0], "transition_levels": [{"charges": "+1/0", "above_valence_band_eV": 2.89, "below_conduction_band_eV": 0.04, "kind": "shallow donor"}]}, "ground_state": {"method": "r²SCAN", "program": "our DFT code", "energy_above_hull_meV_per_atom": 0, "magnetic_order": "none"}, "notes_on_the_results": {"notes": ["VASP then ran HSE06 on two of the defect's structures and on the perfect cell, with the atoms held. Those are the states that were stable in r²SCAN or might become so, and the hybrid hasn't tested any other charge. The valence-band top is the perfect cell's highest level, moved by r²SCAN's step from its k-point to the true top, and the gap of 2.9 eV is HSE06's by our DFT code. These values leave out spin–orbit coupling, which hardly changes the ground state's gap.", "As the Fermi level rises through the gap, the defect's charge goes from +1 to 0. (+1/0) is shallow: no deeper state of its electron was found, and a hydrogen-like model with a calculated band mass of 0.53 free-electron masses binds it by roughly 0.045 eV. No negative state was found to be stable in the gap.", "Counting from the valence-band top, the study from r²SCAN's energies, in the same gap, has (+1/0) shallow, about 0.045 eV from the conduction-band bottom by a hydrogen-like model.", "At a charge of +1, it has 2 Te at 2.05 Å, where O had 2 Te at 1.92 Å.", "In HSE06 some of the charge is in a band at a charge of 0, so that state is left out.", "These further numbers aren't settled. A state at a charge of 0 isn't counted, since some of the charge is in a band. If it is counted, then by HSE06's own states, at +1 and 0, (+1/0) lies 0.06 eV inside the conduction band. The energy of so spread an electron depends on the cell. At its one k-point, the perfect crystal's lowest empty level lies 0.47 eV above the conduction-band bottom, and the electron gains up to 0.18 eV by exchange with itself.", "A shallow level's depth isn't the hybrid's own, since the model takes its mass and permittivity from the study in r²SCAN. HSE06 often makes so wide a gap too narrow, by a few tenths of an eV or, in the widest, by over 2 eV, so levels may lie further from one edge or both than is given, and one just inside the true gap may be missed."]}, "run_times": {"this_property": ["Our DFT code, r²SCAN single point (8 atoms, 100 k-points): 5 s on 4 vCPUs (AMD EPYC).", "Our DFT code, HSE06 single point with band energies (8 atoms, 100 k-points, bands at 2 k-points): 22 s on 16 vCPUs (AMD EPYC).", "Our DFT code, r²SCAN single point with band energies (8 atoms, 6×6×6 k-mesh, bands at 4 k-points): 5 s on 4 vCPUs (AMD EPYC).", "Our DFT code, r²SCAN DFPT Γ-point phonons, permittivity and Born charges with their ground state (8 atoms, 196 k-points, 196-point k-mesh for the density and further k-points of its own for the field's response): 22 s on 16 vCPUs (AMD EPYC).", "pydefect, finite-size charge corrections, 7 runs: 2 to 3 s each on 4 vCPUs (AMD EPYC), summing to 17 s.", "Its runs, timed or not, include those on the perfect crystal, and the semilocal search for the defect's structures."]}}